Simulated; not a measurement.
{"formula": "InHfSbO6", "space_group": "P-31c", "property": "phonon spectrum", "method": {"name": "harmonic phonons by finite displacements in r²SCAN", "program": "The DFT code for the forces and phonopy 4.13 for the interpolation, with our own scripts for the force constants and sums", "known_error": "In our tests of r²SCAN on insulators without moments, the highest optical frequency at Γ, without any longitudinal shift, was typically 1.3% from the measured one (91 crystals) and the entropy at 298 K 1.2% (62), with nine in ten within about 6 and 4%, but one soft polar mode was 30% too low."}, "notes": ["The force constants are from frozen waves at 4 distinct wavevectors, on a superlattice that is at least 10 Å across.", "The LO–TO splitting is from Born charges and ε∞ found by perturbation theory with r²SCAN.", "The optical frequencies at Γ are without the shift of the longitudinal modes.", "The sums over the modes are given whether or not the crystal survives to each temperature, and leave out anharmonicity and thermal expansion.", "An instability between the calculated wavevectors could be missed, as could a weak one to a uniform strain.", "The Debye temperature is that of a Debye spectrum with the same mean frequency, and can lie far from the usual one, which rests on the sound waves.", "The dispersion's lines are in the reciprocal axes of the conventional cell, and run from Γ up to the wave that doubles the primitive cell. A point with * is interpolated, which is least sure for the lowest branches, and can make a real mode imaginary. At ζ = 0 the longitudinal modes have their shift for that direction.", "The values leave out spin–orbit coupling.", "The remaining notes are on the crystal's structure and ground state.", "The gap in r²SCAN is typically 20 to 30% too narrow, by our tests."], "values": {"has_imaginary_modes": false, "highest_frequency_cm-1": 697, "optical_frequencies_at_gamma_cm-1": [75, 91, 91, 95, 138, 138, 143, 152, 175, 175, 186, 205, 205, 226, 226, 255, 255, 276, 293, 293, 318, 318, 327, 341, 341, 363, 398, 454, 454, 473, 474, 474, 483, 483, 495, 508, 508, 527, 527, 552, 552, 552, 595, 595, 632, 632, 636, 651, 665, 673, 686], "highest_longitudinal_frequency_at_gamma_cm-1": 697, "frequencies_at_zone_boundary_cm-1": {"M": [55, 88, 89, 93, 102, 112, 128, 130, 131, 149, 152, 154, 178, 190, 211, 213, 227, 230, 244, 270, 271, 286, 288, 307, 315, 323, 326, 355, 384, 403, 438, 458, 467, 473, 480, 497, 498, 510, 518, 525, 549, 552, 555, 560, 561, 577, 604, 618, 659, 667, 670, 676, 681, 683], "A": [56, 56, 56, 56, 78, 78, 101, 101, 161, 161, 161, 161, 201, 201, 218, 218, 218, 218, 267, 267, 267, 267, 297, 297, 333, 333, 333, 333, 385, 385, 463, 463, 463, 463, 507, 507, 511, 511, 511, 511, 522, 522, 522, 522, 619, 619, 619, 619, 645, 645, 668, 668, 684, 684], "L": [71, 71, 90, 90, 107, 107, 139, 139, 141, 141, 147, 147, 181, 181, 204, 204, 232, 232, 260, 260, 284, 284, 294, 294, 316, 316, 341, 341, 394, 394, 447, 447, 466, 466, 496, 496, 502, 502, 518, 518, 536, 536, 569, 569, 587, 587, 598, 598, 663, 663, 675, 675, 680, 680]}, "dispersion_cm-1": {"(ζ, 0, 0)": {"ζ = 0": [0, 0, 0, 75, 91, 91, 95, 138, 139, 143, 152, 175, 176, 186, 205, 210, 226, 226, 255, 276, 276, 293, 293, 318, 327, 341, 341, 352, 363, 398, 454, 473, 474, 474, 483, 483, 495, 496, 508, 527, 527, 550, 552, 552, 595, 595, 623, 632, 636, 651, 665, 673, 686, 697], "ζ = 1/4*": [55, 58, 73, 89, 99, 103, 112, 118, 140, 149, 152, 156, 169, 184, 208, 214, 232, 234, 254, 264, 268, 295, 298, 317, 322, 322, 334, 355, 390, 391, 441, 456, 472, 480, 483, 494, 497, 498, 521, 527, 532, 544, 552, 559, 580, 601, 604, 614, 656, 661, 666, 674, 683, 692], "ζ = 1/2": [55, 88, 89, 93, 102, 112, 128, 130, 131, 149, 152, 154, 178, 190, 211, 213, 227, 230, 244, 270, 271, 286, 288, 307, 315, 323, 326, 355, 384, 403, 438, 458, 467, 473, 480, 497, 498, 510, 518, 525, 549, 552, 555, 560, 561, 577, 604, 618, 659, 667, 670, 676, 681, 683]}, "(ζ, ζ, 0)": {"ζ = 0": [0, 0, 0, 75, 91, 91, 95, 138, 139, 143, 152, 175, 176, 186, 205, 210, 226, 226, 255, 276, 276, 293, 293, 318, 327, 341, 341, 352, 363, 398, 454, 473, 474, 474, 483, 483, 495, 496, 508, 527, 527, 550, 552, 552, 595, 595, 623, 632, 636, 651, 665, 673, 686, 697], "ζ = 1/3*": [75, 75, 93, 95, 114, 114, 119, 119, 134, 144, 163, 163, 185, 185, 213, 213, 216, 227, 262, 262, 280, 281, 281, 296, 321, 321, 343, 343, 383, 400, 457, 458, 458, 469, 481, 481, 499, 499, 522, 522, 549, 555, 555, 559, 559, 586, 608, 608, 665, 665, 675, 678, 681, 681], "ζ = 1/2": [55, 88, 89, 93, 102, 112, 128, 130, 131, 149, 152, 154, 178, 190, 211, 213, 227, 230, 244, 270, 271, 286, 288, 307, 315, 323, 326, 355, 384, 403, 438, 458, 467, 473, 480, 497, 498, 510, 518, 525, 549, 552, 555, 560, 561, 577, 604, 618, 659, 667, 670, 676, 681, 683]}, "(0, 0, ζ)": {"ζ = 0": [0, 0, 0, 75, 91, 91, 101, 138, 138, 143, 175, 175, 186, 204, 205, 205, 226, 226, 255, 255, 279, 293, 293, 318, 318, 327, 341, 341, 363, 398, 454, 454, 474, 474, 483, 483, 495, 508, 508, 521, 527, 527, 552, 552, 595, 595, 632, 632, 636, 651, 665, 673, 680, 686], "ζ = 1/4*": [29, 29, 45, 78, 80, 80, 99, 128, 147, 147, 172, 172, 193, 204, 209, 209, 224, 224, 258, 258, 283, 283, 284, 315, 325, 325, 339, 339, 372, 395, 456, 456, 472, 472, 490, 490, 499, 513, 513, 517, 525, 525, 539, 539, 605, 605, 628, 628, 639, 650, 666, 671, 681, 685], "ζ = 1/2": [56, 56, 56, 56, 78, 78, 101, 101, 161, 161, 161, 161, 201, 201, 218, 218, 218, 218, 267, 267, 267, 267, 297, 297, 333, 333, 333, 333, 385, 385, 463, 463, 463, 463, 507, 507, 511, 511, 511, 511, 522, 522, 522, 522, 619, 619, 619, 619, 645, 645, 668, 668, 684, 684]}}, "density_of_states": {"bin_width_cm-1": 40, "percent_of_modes": [0, 4, 8, 9, 5, 7, 6, 7, 6, 3, 1, 7, 9, 8, 5, 4, 8, 3]}, "mean_frequency_cm-1": 368, "mean_frequency_by_element_cm-1": {"In": 158, "Hf": 153, "Sb": 241, "O": 460}, "debye_temperature_of_the_mean_frequency_K": 705, "widest_gap_cm-1": 32, "branch_groups": [{"branches": 30, "range_cm-1": [0, 406], "kinetic_energy_percent": {"O": 44, "In": 20, "Hf": 19, "Sb": 17}}, {"branches": 24, "range_cm-1": [438, 697], "kinetic_energy_percent": {"O": 95}}], "zero_point_energy_meV_per_atom": 68.4, "vibrational_free_energy_meV_per_atom": {"50 K": 68, "100 K": 67, "200 K": 58, "298 K": 42, "600 K": -43, "1000 K": -210}, "vibrational_entropy_J_per_K_mol_atoms": {"50 K": 1.3, "100 K": 4.8, "200 K": 12.3, "298 K": 19.0, "600 K": 33.8, "1000 K": 46.0}, "isochoric_heat_capacity_J_per_K_mol_atoms": {"50 K": 2.9, "100 K": 7.4, "200 K": 14.6, "298 K": 18.8, "600 K": 23.0, "1000 K": 24.2}, "isochoric_specific_heat_at_298_K_J_per_g_K": 0.33, "mean_on_site_force_constant_N_per_m": {"In": 198, "Hf": 371, "Sb": 587, "O": 222}, "rms_displacement_along_one_axis_at_298_K_Å": {"In": 0.064, "Hf": 0.067, "Sb": 0.057, "O": 0.074}, "rms_displacement_along_one_axis_at_0_K_Å": {"In": 0.033, "Hf": 0.03, "Sb": 0.029, "O": 0.053}, "rms_displacement_by_axis_at_298_K_Å": {"In": {"c": 0.063, "perpendicular to c": 0.065}, "Hf": {"c": 0.082, "perpendicular to c": 0.057}, "Sb": {"c": 0.063, "perpendicular to c": 0.053}, "O": {"c": 0.078, "perpendicular to c": 0.073}}}, "structure": {"cell": {"a": 5.314, "c": 9.111}, "sites": [["In", "2b", 0, 0, 0], ["Hf", "2c", "1/3", "2/3", 0.25], ["Sb", "2d", "2/3", "1/3", 0.25], ["O", "12i", 0.0134, 0.3552, 0.6325]], "relaxed_in": "r²SCAN", "starting_structure": "a calculated one from the Alexandria database"}, "ground_state": {"method": "r²SCAN", "program": "dft", "energy_above_hull_meV_per_atom": 107, "magnetic_order": "none"}, "notes_on_the_results": {"notes": ["The zone's boundary is listed only where a wave doubles the cell. The softest mode there has 69% of its kinetic energy on Hf and 25% on In. Hf moves furthest."]}, "run_times": {"this_property": ["r²SCAN single point (18 atoms, 96 k-points): 25 s on 4 vCPUs (Intel Xeon).", "r²SCAN single point, 47 runs: from 14 s (18 atoms, 96 k-points) to 59 s (36 atoms, 48 k-points) on 16 vCPUs, summing to 27 min.", "r²SCAN DFPT permittivity and Born charges with their ground state (18 atoms, 75 k-points, further k-points of its own for the field's response): 21 s on 16 vCPUs (Intel Xeon).", "phonopy, phonon spectrum and thermal properties from given force constants (18 atoms): 4 s on 4 vCPUs (AMD EPYC).", "phonopy, phonon density of states from given force constants (18 atoms): 3 s on 4 vCPUs (AMD EPYC).", "phonopy, phonon dispersion from given force constants (18 atoms): 3 s on 4 vCPUs (AMD EPYC).", "Together these used 7.4 vCPU-hours."]}}